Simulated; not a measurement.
{"formula": "C26H18Br2N2Ni", "space_group": "P-1", "property": "effective masses", "method": {"name": "r²SCAN+rVV10 without spin–orbit coupling or phonons, as the bare bands' conductivity masses, averaged over each edge's carriers at 300 K", "program": "The DFT code and BoltzTraP2 26.3.1"}, "notes": ["A carrier's mass is the harmonic mean over directions.", "The distance to the next band is the least at one k-point, among the states within 0.1 eV of the edge.", "A density-of-states mass gives the effective density of states at 300 K, and can lie under the conductivity mass where a band isn't parabolic.", "Values are capped at 50 mₑ. A heavier mass is only rough, and the interpolation's noise can make it far too light.", "Coordinates of k are in the reciprocal axes of the conventional cell.", "The remaining notes are on the crystal's structure and ground state.", "In a crystal of molecules, the gap in r²SCAN+rVV10 was typically 35 to 45% narrower than by G₀W₀ in our tests."], "values": {"electron_mass_mₑ": 12, "electron_masses_by_direction_mₑ": {"along a": 4.2, "at 11° from the normal to the ab plane": "over 50", "at 7° from the normal to the ac plane": "over 50"}, "electron_density_of_states_mass_mₑ": 10, "effective_density_of_conduction_states_at_300_K_per_cm3": 8.4e+20, "conduction_bottom_at": "zone-boundary point k = (0, 0, 0.5)", "distance_to_the_next_conduction_band_eV": 0.71, "hole_mass_mₑ": "over 50", "hole_masses_by_direction_mₑ": {"at 12° from [101]": "over 50", "at 18° from [10−1]": "over 50", "at 14° from the normal to the ac plane": "over 50"}, "hole_density_of_states_mass_mₑ": 23, "effective_density_of_valence_states_at_300_K_per_cm3": 2.8e+21, "valence_top_at": "zone-boundary point k = (0, 0.5, 0.5)", "distance_to_the_next_valence_band_eV": 0.2}, "structure": {"cell": {"a": 8.416, "b": 8.728, "c": 9.369, "alpha": 66.41, "beta": 71.68, "gamma": 59.61}, "sites": [["N", "2i", 0.1699, 0.143, 0.6768], ["H", "2i", 0.0572, 0.8865, 0.6438], ["H", "2i", 0.0991, 0.7105, 0.9222], ["H", "2i", 0.1588, 0.7194, 0.4472], ["H", "2i", 0.2472, 0.3663, 1.0034], ["H", "2i", 0.266, 0.0034, 0.4499], ["H", "2i", 0.3472, 0.1998, 0.8109], ["H", "2i", 0.4326, 0.5173, 0.3194], ["H", "2i", 0.425, 0.1073, 0.1834], ["H", "2i", 0.4909, 0.6364, 0.8798], ["Ni", "1a", 0, 0, 0], ["C", "2i", 0.1017, 0.0878, 0.8027], ["C", "2i", 0.123, 0.7357, 0.6792], ["C", "2i", 0.146, 0.6371, 0.8358], ["C", "2i", 0.1786, 0.6422, 0.5692], ["C", "2i", 0.2281, 0.4442, 0.8817], ["C", "2i", 0.2558, 0.4478, 0.6153], ["C", "2i", 0.2597, 0.2042, 0.5313], ["C", "2i", 0.2827, 0.3502, 0.7726], ["C", "2i", 0.3042, 0.3514, 0.4989], ["C", "2i", 0.3017, 0.117, 0.419], ["C", "2i", 0.3937, 0.4064, 0.3478], ["C", "2i", 0.3907, 0.1752, 0.2709], ["C", "2i", 0.4368, 0.32, 0.2356], ["Br", "2i", 0.2657, 0.9093, 0.0955]], "relaxed_in": "r²SCAN+rVV10", "starting_structure": "a measured one from the Crystallography Open Database"}, "ground_state": {"method": "r²SCAN+rVV10", "program": "dft", "energy_above_hull_meV_per_atom": 247, "magnetic_order": "none"}, "notes_on_the_results": {"notes": ["Electrons, whose edge lies at the zone-boundary point k = (0, 0, 0.5): 4.16 mₑ along a, 70 at 11° from the normal to the ab plane and 220 at 7° from the normal to the ac plane, with a harmonic mean of 11.6. Their density-of-states mass, with all bands and valleys, is 10.4 mₑ. At the edge's own wavevector, the next band lies 1.11 eV higher. Among the states within 0.1 eV of the edge, that vertical distance falls to about 0.71 eV.", "The valence band comes within 0.02 eV of its top at the zone-boundary point k = (0, 0, 0.5) too.", "Holes, whose edge lies at the zone-boundary point k = (0, 0.5, 0.5): 220 mₑ at 12° from [101], 440 at 18° from [10−1] and 820 at 14° from the normal to the ac plane, with a harmonic mean of 370. Their band comes within 0.02 eV of that edge at the zone-boundary point k = (0, 0, 0.5), where the gap counts as direct. Their density-of-states mass, with all bands and valleys, is 23.0 mₑ. At the edge's own wavevector, the next band lies 0.25 eV lower. Among the states within 0.1 eV of the edge, that vertical distance falls to about 0.20 eV."], "on_the_method": {"known_error": "We have no test on crystals of molecules or on bands as narrow as its electrons' and holes', whose masses depend strongly on the functional, and whose real carriers often hop as small polarons."}}, "run_times": {"this_property": ["r²SCAN+rVV10 single point with band energies, 5 runs (49 atoms, 3×3×3 k-mesh): from 9 s (bands at 1 k-point) to 58 s (bands at 320 k-points) on 16 vCPUs, summing to 2.5 min.", "BoltzTraP2, band interpolation and Boltzmann transport (49 atoms, 6 bands, 189 irreducible k-points): 3 s on 4 vCPUs (AMD EPYC).", "Together these used 40 vCPU-minutes."]}}